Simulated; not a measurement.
{"formula": "CsPb2Br5", "space_group": "I4/mcm", "property": "refractive index and optical absorption", "method": {"name": "r²SCAN with spin–orbit coupling, by independent particles, with the shift that would give HSE06's gap without the coupling, and without excitons, local fields or phonons", "program": "dft", "known_error": "In our tests it missed 15 measured gaps of compounds of Tl, Pb or Bi by 0.4 eV on average, mostly too low, and eight refractive indices were 4% too high."}, "notes": ["Each transition is smeared by 0.1 eV, which limits how well an onset is placed.", "In our tests on five halides of Tl or Pb, HSE06's gap with the coupling was 0.4 to 1.0 eV narrower than the measured one.", "The remaining notes are on the crystal's structure and ground state.", "Without spin–orbit coupling, the gap in r²SCAN+rVV10 of a halide of Tl or Pb is typically about 10% too narrow.", "With spin–orbit coupling a gap in r²SCAN+rVV10 is usually too narrow, so it needn't be nearer the real one than the gap without."], "values": {"refractive_index_at_long_wavelengths": 2.2, "electronic_permittivity": 4.85, "refractive_index_at_589_nm": 2.33, "refractive_index_at_589_nm_by_polarisation": {"across c": 2.37, "along c": 2.25}, "birefringence_at_long_wavelengths": 0.09, "birefringence_at_589_nm": 0.114, "abbe_number": 12, "onset_of_direct_absorption_at_1_per_μm_eV": 3.47, "onset_above_band_gap_eV": 0.2, "onset_of_direct_absorption_at_10_per_μm_eV": 3.65, "direct_absorption_at_589_nm_per_μm": 0, "efficiency_of_an_ideal_solar_cell_0.5_μm_thick_by_direct_absorption_percent": 1.3}, "structure": {"cell": {"a": 8.452, "c": 14.983}, "sites": [["Cs", "4a", 0, 0, 0.25], ["Pb", "8h", 0.1653, 0.6653, 0], ["Br", "4c", 0, 0, 0], ["Br", "16l", 0.1527, 0.6527, 0.3691]], "relaxed_in": "r²SCAN+rVV10", "starting_structure": "a calculated one from the Materials Project"}, "ground_state": {"method": "r²SCAN+rVV10", "program": "dft", "energy_above_hull_meV_per_atom": 0, "magnetic_order": "none"}, "notes_on_the_results": {"notes": ["Every transition is moved up by 0.46 eV, which without the coupling would make the least direct gap 4.11 eV, as in HSE06. The coupling narrows r²SCAN's least direct gap by 0.64 eV, to 3.01 eV, which the shift makes 3.47 eV. It narrows r²SCAN's band gap by 0.60 eV, and the same change turns the 3.87 eV in HSE06 into 3.27 eV.", "The polarisations' onsets lie close together: their spread, from where one reaches 1 per μm to where all do, is 0.03 eV.", "Up to 10 eV, the mean ε₂, smoothed by 0.1 eV, has peaks of 8.2 at 4.6 eV, 7.0 at 6.0 eV and 3.3 at 9.0 eV.", "Without the coupling, by the same functional and shift, absorption would reach 1 per μm at 4.15 eV, which is 0.28 eV above its band gap of 3.87 eV; the spread between polarisations would be 0.17 eV; the index at 589 nm would be 2.25; the Abbe number would be 16.5; a film's efficiency would be 0.0%."]}, "run_times": {"this_property": ["r²SCAN single point, 2 runs (16 atoms): 6 s (16 k-points) and 13 s (75 k-points) on 4 vCPUs (AMD EPYC).", "r²SCAN single point with band energies, 4 runs (16 atoms, 16 k-points): from 6 s (bands at 38 k-points) to 30 s (bands at 35 k-points) on 16 vCPUs, summing to 61 s.", "HSE06 single point with band energies (16 atoms, 16 k-points, bands at 5 k-points): 36 s on 16 vCPUs (AMD EPYC).", "r²SCAN+SOC single point with band energies (16 atoms, 16 k-points, with a search for the band edges over many further k-points): 57 s on 16 vCPUs (Intel Xeon).", "r²SCAN+SOC single point with independent-particle optics (16 atoms, 3×3×3 k-mesh, 12×12×12 k-mesh for the optics, 328 bands): 23 min on 16 vCPUs (Intel Xeon).", "r²SCAN single point with independent-particle optics (16 atoms, 3×3×3 k-mesh, 12×12×12 k-mesh for the optics, 164 bands): 2.0 min on 16 vCPUs (Intel Xeon).", "r²SCAN single point with independent-particle optics (16 atoms, 32 k-points, 164 bands, k·p interpolation between the k-points): 2.2 min on 4 vCPUs (Intel Xeon).", "Together these used 7.5 vCPU-hours."]}}